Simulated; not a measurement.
{"material": "amorphous SiO₂/largely crystalline HfO₂ with an oxide layer of 50% Dy and 50% V", "family": "dipole layers between amorphous silica and largely crystalline hafnia", "design": {"dopant": "Dy", "codopant": "V", "share": 50}, "added_cations_1e14_per_cm2": {"Dy": 3.63, "V": 3.63}, "method": "Learned potentials made this structure. NEP89 quenched the two films, and PET-MAD relaxed them, and then, with every mass set to 25 u, melted the middle of the stack at 5000 K, held it at 3200 K for 4.5 ps, cooled it to 1400 K in 9 ps and then to 100 K, and relaxed it. r²SCAN in our DFT code at 500 eV (PAW, Γ point, dipole correction) then relaxed it for up to 12 steps, towards 0.12 eV/Å. Atoms tagged 0 stayed where the potentials put them, and those tagged 2 moved as one body. The undoped stacks' and crystalline oxides' values were calculated beforehand in our DFT code, with the same PAW files. A threshold shift is the vacuum step of a blank, which is the same stack with a layer of HfO₂, less this stack's. The learned potential is poor for open 4f shells, so it melted Y in place of Dy, and only the DFT relaxation tells the two apart. There Dy is trivalent, with its 4f electrons held in the core, so their levels are left out of the gap.", "check_against_measurements": "This method missed its check: for six elements, differences between mean shifts were 0.32 V off, where 0.25 was allowed and predicting no change gives 0.44. That supports a large change's direction, and not its size. The other quantities are unchecked. Measured with Dy alone, in other stacks: about −0.25 V from a 1 nm cap, of which an unknown share reached the interface (Van Elshocht et al., Journal of Vacuum Science and Technology B 27, 209, 2009). No measured shift was compared for V.", "limits": "There is no silicon channel, gate metal or fixed charge, and the layer was put at the interface by hand. The potentials have no explicit long-range electrostatics. PET-MAD's energies favour large dipoles more than r²SCAN's do, so it probably exaggerates differences between layers. The slab's free faces can set its gap. The melt's height is fixed by an assumed volume for each oxide, which the added thickness mostly repeats.", "note": "This is one small glass. Its step scatters from glass to glass by 0.6 to 1.2 V, depending on the layer, so only the mean of many is a prediction. A state's shares are as our DFT code divides it among the atoms, and another division would give other shares.", "caution": "Some of these results are doubtful; see the notes after them.", "zero_of_the_shifts": "The blank only adds HfO₂ to HfO₂, which should shift nothing, yet its vacuum step lies 0.26 ± 0.05 V from that of the stack with no layer, for an unknown cause. So the zero of these shifts is unsure by about that much, and those from the blank were mostly more negative than the measured ones.", "threshold_shift_of_all_cells_V": {"mean": -0.297, "standard_error": 0.083, "cells": 126, "mean_from_the_stack_with_no_layer": -0.037}, "r2SCAN": {"vacuum_step_hafnia_less_silica_eV": -0.542, "slab_gap_eV": 1.966, "highest_filled_state_shares": {"Si": 0.0, "O": 0.94, "Hf": 0.05, "Dy": 0.0, "V": 0.0}, "lowest_empty_state_shares": {"Si": 0.0, "O": 0.26, "Hf": 0.03, "Dy": 0.0, "V": 0.71}, "threshold_shift_V": -0.984, "largest_force_left_eV_per_angstrom": 0.09, "dopants": {"Dy": {"effective_coordination_number": 4.75, "oxygen_bond_angstrom": 2.231, "share_of_its_oxygens_on_Si": 0.59, "share_of_its_oxygens_on_Hf": 0.18}, "V": {"effective_coordination_number": 3.99, "oxygen_bond_angstrom": 1.727, "share_of_its_oxygens_on_Si": 0.06, "share_of_its_oxygens_on_Hf": 0.71}}, "Si_O_Si_bridges": 43, "oxygens_on_one_Si": 10, "O_O_bonds": 0}, "structure_from_the_learned_potentials": {"cell_angstrom": [10.5, 10.5, 30.0], "elements": "Si Si O O Si O Si O Si Si O O O O O O Si O O Si O O Si O O O O O Si O O O O Si O O Si Si O O Si O Si Si O O Si Si O O O O O O Si O O O O O O O Si O O Si O Si Si O O Si O O O Hf Hf O Hf Hf O Hf Hf O O O O O O Hf O O O O O O O O O Hf Hf O O O Hf Hf O O O Hf O O O O Hf O Hf O O Hf Hf O Hf Hf Hf Hf O O O O O Hf O Hf O O O O O Hf O O O Hf Dy Dy O Dy O O O V O O O V O O V O O V Dy O O O O O", "tags": "101011110001111000100001101100000001100111100011101010011100011000010001112212221112122122111221222121121112122221211122121121211122221121211122111111111111111111111111", "positions_angstrom": [[4.222, 1.386, 12.415], [3.743, 7.962, 6.411], [9.57, 8.783, 16.494], [6.683, 7.696, 8.306], [9.871, 5.021, 11.215], [1.282, 7.803, 9.829], [6.45, 9.8, 12.294], [2.687, 5.604, 9.45], [7.82, 4.75, 7.464], [2.595, 2.684, 7.74], [5.491, 1.182, 6.577], [0.239, 10.236, 12.961], [3.856, 7.511, 11.704], [4.342, 1.284, 10.814], [6.081, 9.918, 10.707], [7.615, 5.301, 8.982], [2.109, 6.927, 8.72], [10.08, 1.79, 8.577], [6.276, 6.831, 10.703], [6.416, 6.373, 9.19], [4.412, 10.348, 8.539], [3.906, 3.559, 8.059], [4.159, 0.345, 7.003], [8.016, 10.113, 12.582], [9.468, 7.897, 13.193], [9.396, 4.462, 7.3], [5.491, 0.469, 13.073], [5.426, 5.601, 12.787], [6.806, 7.455, 6.694], [1.114, 6.364, 7.588], [6.284, 1.548, 9.074], [2.072, 2.208, 9.176], [2.573, 7.153, 5.559], [4.028, 4.717, 9.18], [5.128, 5.672, 8.527], [0.003, 3.808, 10.272], [10.096, 7.854, 9.795], [6.64, 1.864, 7.508], [7.368, 5.939, 6.438], [4.614, 2.915, 12.939], [1.059, 1.139, 12.648], [7.809, 6.838, 15.9], [9.469, 9.307, 12.452], [9.496, 8.738, 6.766], [3.752, 9.564, 6.111], [1.523, 3.654, 7.067], [7.556, 4.238, 16.931], [0.54, 2.34, 9.791], [4.442, 4.248, 10.689], [0.493, 5.216, 5.371], [9.707, 6.366, 10.256], [6.892, 3.44, 7.231], [0.728, 2.379, 13.592], [9.544, 8.254, 8.327], [1.056, 6.641, 5.996], [2.725, 0.892, 12.793], [9.694, 9.013, 10.841], [0.631, 1.397, 11.093], [3.296, 7.754, 7.975], [2.926, 1.389, 6.85], [8.011, 1.134, 7.111], [0.612, 0.49, 18.941], [4.313, 4.45, 12.321], [10.473, 7.84, 5.814], [5.292, 7.533, 6.078], [9.605, 1.288, 7.083], [10.063, 10.273, 6.701], [5.28, 0.485, 9.765], [0.107, 3.94, 6.363], [7.954, 8.522, 6.224], [10.096, 2.412, 5.974], [5.352, 7.075, 12.008], [3.281, 9.272, 20.75], [2.092, 2.29, 17.137], [1.874, 3.958, 22.812], [8.594, 0.457, 24.194], [9.628, 6.645, 16.932], [4.592, 7.463, 22.619], [3.347, 0.459, 24.204], [6.008, 2.209, 23.093], [7.579, 3.939, 15.309], [1.965, 9.333, 19.17], [1.795, 2.145, 19.212], [9.845, 3.962, 22.608], [0.406, 2.113, 20.933], [9.844, 0.46, 22.612], [4.643, 2.213, 24.57], [5.767, 9.277, 20.964], [4.593, 0.463, 22.616], [0.761, 5.709, 23.094], [8.085, 7.526, 18.673], [5.492, 7.774, 18.921], [6.031, 0.67, 19.088], [9.842, 7.461, 22.609], [1.873, 7.461, 22.814], [10.15, 5.673, 15.204], [9.891, 2.212, 24.568], [7.451, 9.21, 24.618], [7.451, 5.705, 24.623], [6.99, 9.179, 19.313], [6.008, 9.209, 23.096], [3.351, 4.105, 18.537], [5.612, 5.765, 21.02], [2.2, 2.21, 24.629], [9.38, 7.262, 20.405], [9.751, 0.311, 20.41], [0.502, 5.719, 20.934], [2.202, 9.21, 24.628], [8.467, 9.169, 20.71], [3.346, 7.46, 24.205], [7.123, 0.459, 22.802], [4.593, 3.967, 22.618], [1.873, 0.46, 22.816], [8.148, 0.593, 15.649], [0.76, 2.209, 23.097], [6.131, 3.747, 19.288], [6.187, 7.073, 17.121], [0.661, 3.909, 19.074], [9.892, 9.206, 24.568], [8.597, 7.456, 24.195], [9.717, 4.023, 20.525], [7.45, 2.207, 24.617], [4.426, 0.517, 20.521], [4.317, 7.403, 20.536], [0.759, 9.209, 23.097], [1.74, 5.716, 19.17], [7.123, 3.96, 22.803], [3.156, 5.578, 20.65], [8.409, 2.299, 20.101], [2.799, 7.46, 19.122], [7.12, 7.457, 22.81], [3.346, 3.959, 24.205], [9.892, 5.707, 24.565], [8.596, 3.957, 24.193], [8.478, 5.517, 20.559], [3.141, 0.468, 18.928], [4.643, 5.71, 24.58], [6.22, 5.112, 17.254], [2.2, 5.71, 24.625], [4.519, 4.071, 20.536], [0.459, 5.482, 12.37], [0.117, 7.073, 18.811], [4.645, 9.212, 24.574], [6.006, 5.707, 23.101], [6.57, 2.046, 15.254], [8.488, 6.024, 13.866], [8.562, 0.006, 18.52], [1.937, 7.096, 12.483], [8.869, 4.884, 17.609], [2.979, 4.29, 15.606], [3.254, 2.34, 20.613], [2.589, 7.442, 16.286], [4.33, 7.227, 16.367], [6.827, 9.19, 17.071], [1.59, 6.204, 17.037], [8.394, 9.925, 16.844], [0.535, 9.218, 20.792], [7.36, 2.646, 17.484], [3.409, 3.31, 16.874], [2.116, 8.877, 17.049], [8.558, 4.734, 12.078], [6.871, 2.263, 19.26], [1.202, 4.343, 14.25], [2.891, 4.988, 12.83], [4.771, 2.384, 16.381], [2.156, 7.405, 14.629], [5.775, 2.164, 21.013], [6.138, 8.279, 12.827]]}, "structure_after_r2SCAN": {"cell_angstrom": [10.5, 10.5, 30.0], "elements": "Si Si O O Si O Si O Si Si O O O O O O Si O O Si O O Si O O O O O Si O O O O Si O O Si Si O O Si O Si Si O O Si Si O O O O O O Si O O O O O O O Si O O Si O Si Si O O Si O O O Hf Hf O Hf Hf O Hf Hf O O O O O O Hf O O O O O O O O O Hf Hf O O O Hf Hf O O O Hf O O O O Hf O Hf O O Hf Hf O Hf Hf Hf Hf O O O O O Hf O Hf O O O O O Hf O O O Hf Dy Dy O Dy O O O V O O O V O O V O O V Dy O O O O O", "tags": "101011110001111000100001101100000001100111100011101010011100011000010001112212221112122122111221222121121112122221211122121121211122221121211122111111111111111111111111", "positions_angstrom": [[4.127, 1.309, 12.369], [3.743, 7.962, 6.411], [9.437, 8.462, 16.056], [6.683, 7.696, 8.306], [9.764, 4.884, 11.068], [1.289, 7.83, 9.802], [6.367, 9.705, 12.233], [2.678, 5.611, 9.48], [7.82, 4.75, 7.464], [2.595, 2.684, 7.74], [5.491, 1.182, 6.577], [0.118, 10.185, 12.944], [3.78, 7.372, 11.574], [4.283, 1.236, 10.774], [6.034, 9.862, 10.649], [7.615, 5.301, 8.982], [2.109, 6.927, 8.72], [10.08, 1.79, 8.577], [6.271, 6.786, 10.717], [6.416, 6.373, 9.19], [4.412, 10.348, 8.539], [3.906, 3.559, 8.059], [4.159, 0.345, 7.003], [7.924, 10.021, 12.503], [9.316, 7.768, 13.05], [9.396, 4.462, 7.3], [5.412, 0.384, 13.003], [5.306, 5.526, 12.766], [6.806, 7.455, 6.694], [1.114, 6.364, 7.588], [6.284, 1.548, 9.074], [2.072, 2.208, 9.176], [2.573, 7.153, 5.559], [4.028, 4.717, 9.18], [5.128, 5.672, 8.527], [0.038, 3.78, 10.149], [10.096, 7.85, 9.779], [6.64, 1.864, 7.508], [7.368, 5.939, 6.438], [4.59, 2.818, 12.867], [0.966, 1.074, 12.65], [7.597, 6.536, 15.468], [9.388, 9.222, 12.42], [9.496, 8.738, 6.766], [3.752, 9.564, 6.111], [1.523, 3.654, 7.067], [7.357, 3.91, 16.512], [0.551, 2.289, 9.782], [4.491, 4.179, 10.629], [0.493, 5.216, 5.371], [9.831, 6.332, 10.229], [6.892, 3.44, 7.231], [0.638, 2.317, 13.574], [9.544, 8.254, 8.327], [1.056, 6.641, 5.996], [2.641, 0.825, 12.76], [9.661, 8.995, 10.801], [0.592, 1.35, 11.077], [3.296, 7.754, 7.975], [2.926, 1.389, 6.85], [8.011, 1.134, 7.111], [0.457, 0.068, 18.407], [4.265, 4.337, 12.249], [10.473, 7.84, 5.814], [5.292, 7.533, 6.078], [9.605, 1.288, 7.083], [10.063, 10.273, 6.701], [5.271, 0.482, 9.752], [0.107, 3.94, 6.363], [7.954, 8.522, 6.224], [10.096, 2.412, 5.974], [5.26, 6.991, 11.971], [3.115, 8.854, 20.215], [1.996, 2.035, 16.6], [1.724, 3.548, 22.266], [8.444, 0.047, 23.648], [9.32, 6.377, 16.639], [4.442, 7.053, 22.072], [3.197, 0.049, 23.657], [5.858, 1.799, 22.547], [7.47, 3.66, 14.887], [1.794, 8.887, 18.656], [1.643, 1.712, 18.653], [9.695, 3.551, 22.062], [0.27, 1.718, 20.383], [9.694, 0.05, 22.065], [4.493, 1.803, 24.024], [5.598, 8.852, 20.421], [4.443, 0.053, 22.07], [0.611, 5.299, 22.547], [8.038, 7.194, 18.234], [5.4, 7.358, 18.38], [5.881, 0.266, 18.57], [9.692, 7.05, 22.062], [1.723, 7.051, 22.267], [9.981, 5.411, 15.028], [9.741, 1.802, 24.022], [7.301, 8.8, 24.071], [7.3, 5.295, 24.076], [6.862, 8.794, 18.818], [5.858, 8.799, 22.549], [3.333, 3.737, 18.06], [5.482, 5.366, 20.467], [2.05, 1.8, 24.083], [9.309, 6.92, 19.929], [9.596, -0.06, 19.885], [0.396, 5.32, 20.395], [2.052, 8.8, 24.082], [8.313, 8.813, 20.239], [3.196, 7.05, 23.659], [6.973, 0.049, 22.256], [4.443, 3.557, 22.072], [1.723, 0.05, 22.269], [8.072, 0.276, 15.207], [0.61, 1.799, 22.551], [6.08, 3.386, 18.823], [5.92, 6.732, 16.54], [0.558, 3.518, 18.529], [9.742, 8.796, 24.022], [8.447, 7.046, 23.648], [9.576, 3.661, 19.964], [7.3, 1.797, 24.07], [4.253, 0.107, 19.963], [4.203, 6.998, 19.995], [0.609, 8.799, 22.55], [1.669, 5.292, 18.657], [6.973, 3.549, 22.257], [3.029, 5.189, 20.152], [8.286, 1.901, 19.605], [2.731, 7.048, 18.544], [6.97, 7.047, 22.264], [3.196, 3.549, 23.658], [9.742, 5.297, 24.019], [8.446, 3.547, 23.646], [8.39, 5.183, 20.093], [2.971, 0.03, 18.368], [4.493, 5.3, 24.034], [5.983, 4.769, 16.744], [2.05, 5.3, 24.078], [4.397, 3.67, 19.991], [0.186, 5.23, 12.387], [0.076, 6.706, 18.297], [4.495, 8.802, 24.028], [5.856, 5.297, 22.555], [6.507, 1.736, 14.82], [8.467, 5.761, 13.554], [8.404, -0.33, 18.056], [1.801, 6.746, 12.057], [8.617, 4.549, 17.282], [3.235, 3.93, 15.133], [3.104, 1.917, 20.048], [2.426, 7.059, 15.797], [4.17, 7.017, 15.682], [6.702, 8.821, 16.586], [1.722, 5.641, 16.51], [8.256, 9.592, 16.381], [0.365, 8.78, 20.254], [7.207, 2.288, 16.997], [3.438, 2.917, 16.421], [1.848, 8.45, 16.545], [8.338, 4.594, 11.679], [6.742, 1.862, 18.773], [1.195, 4.273, 14.249], [2.752, 4.777, 12.54], [4.72, 1.866, 16.028], [1.864, 6.946, 14.189], [5.622, 1.752, 20.456], [5.978, 8.226, 12.795]]}, "notes_on_the_results": {"known_limit": "Where our DFT code holds a lanthanide's 4f shell in the core, it uses pslibrary's PAW files with an added f projector. That projector was set by agreement with VASP, so a repeat in VASP isn't wholly independent. "}, "run_times": ["melt and quench of 2 cells with the learned potential PET-MAD, 64 runs (168 atoms): 2,543 to 5,725 s each on 4 vCPUs (AMD EPYC, Intel Xeon).", "r²SCAN relaxation in our DFT code, 128 runs (168 atoms): 115 to 1,198 s each on 16 vCPUs (AMD EPYC, Intel Xeon).", "HSE06 single point in our DFT code, 4 runs (168 atoms): 693 to 1,513 s each on 16 vCPUs (AMD EPYC, Intel Xeon)."]}